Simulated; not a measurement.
{"material": "Y₅Sn₃ on GaSb(001)", "family": "metallic compounds on III–V and II–VI semiconductors", "design": {"semiconductor": "GaSb", "face": "(001)", "contact": "Y5Sn3"}, "name": "Y₅Sn₃ on GaSb(001)", "semiconductor": "GaSb", "semiconductor_face": "(001)", "contact": "Y5Sn3", "contact_structure": "relaxed from COD 1527516", "contact_space_group": "P6_3/mcm", "spin": "none, so any magnetic order is left out", "terminating_element": null, "segregated_element": null, "method": "Periodic cells of alternating semiconductor and contact, each with two interfaces and its own orientation of the contact, which takes the strain. The learned potential PET-MAD chose each cell's endings and arrangement. Our DFT code then relaxed all but the semiconductor's middle in r²SCAN (PAW, 480 eV). A barrier joins r²SCAN's Fermi level to the bulk's HSE06 band edges through the electrostatic potential in that middle, with spin–orbit coupling in the valence edge. It and the interface energy are means of the cell's two interfaces. The interface energy is against the bulk semiconductor and the strained contact, whose strain energy is the learned potential's, at the chemical potentials given, which are in the middle of any range that is left free, and against the pure element for any added atoms. That with no reservoir has each cell at the potentials that favour it least, of those that the two crystals allow. A relaxation has settled once its forces are under 0.12 eV/Å and the next step promises under 0.03 eV, or once they are under 0.35 eV/Å and two steps have gained under 0.03 eV.", "check_against_measurements": {"summary": "This method failed its comparison with measurements on such contacts. Against 47 published barriers of cleanly laid contacts on III–V crystals, nearly all pure metals and two on an antimony-covered face, it was 0.30 eV off (root mean square), and 0.19 eV too low on average. The difference between two contacts on one crystal was 0.22 eV off, which is worse than the 0.17 eV of predicting none, though the difference between two semiconductors under one metal did beat that. These compounds, the ordered alloys and interface energies are unchecked. So these values are this method's, and aren't known to be a real contact's.", "properties": {}}, "notes": ["every interface is clean and at 0 K; the search lets the outer 3 to 4 Å of each crystal mix, which for a reactive metal can take up most or all of the contact, as that may be only 11 Å thick", "the search is short and can miss the lowest arrangement, and the barriers have no image lowering or band bending", "the k-mesh is shifted to leave out the zone's centre, so states at a band's very edge aren't sampled; a negative barrier means that the Fermi level lies in the band, and its size is rough", "VASP supplied the band edges' small steps from the k-mesh to the true extrema, and the spin–orbit shift"], "caution": "Some of these results are doubtful; see the notes after them.", "electron_barrier_eV": 0.13, "hole_barrier_eV": 0.41, "hse06_band_gap_eV": 0.54, "interface_energy_J_per_m2": -0.56, "interface_energy_with_no_reservoir_J_per_m2": 0.22, "values_are": "means over the cells", "cells_without_a_result": 0, "barrier_standard_error_eV": 0.14, "barrier_standard_error_is": "from the difference between a cell's two interfaces", "chemical_potentials_against_the_elements_eV": {"Ga": -0.23, "Sb": -0.23, "Y": -0.75, "Sn": -1.25}, "cells": [{"contact_face": "(10-10)", "contact_strains_percent": [-1.3, -3.2], "area_angstrom2": 112.8, "formula": "Ga48Sb56Sn16Y38", "electron_barrier_eV": 0.18, "hole_barrier_eV": 0.35, "interface_energy_J_per_m2": -0.57, "rough_electron_barriers_at_the_semiconductors_upper_and_lower_faces_from_the_field_in_its_middle_eV": [0.26, 0.11], "k_mesh": [4, 2, 1], "largest_force_eV_per_angstrom": 0.091, "relaxation_settled": true, "thickest_mixed_layer_angstrom": 3.0, "contact_atoms": 54, "contact_atoms_over_3.6_angstrom_from_the_semiconductors": 22, "structure_from_the_learned_potential": {"lattice_angstrom": [[8.672, 0.0, 0.0], [0.0, 13.008, 0.0], [-0.421, 2.816, 39.654]], "species": ["Sn", "Sn", "Sn", "Y", "Y", "Y", "Sn", "Y", "Sb", "Sb", "Y", "Y", "Y", "Y", "Y", "Sb", "Sb", "Sb", "Y", "Sb", "Y", "Sb", "Ga", "Ga", "Ga", "Ga", "Ga", "Ga", "Sb", "Sb", "Sb", "Sb", "Sb", "Sb", "Ga", "Ga", "Ga", "Ga", "Ga", "Ga", "Sb", "Sb", "Sb", "Sb", "Sb", "Sb", "Ga", "Ga", "Ga", "Ga", "Ga", "Ga", "Sb", "Sb", "Sb", "Sb", "Sb", "Sb", "Ga", "Ga", "Ga", "Ga", "Ga", "Ga", "Sb", "Sb", "Sb", "Sb", "Sb", "Sb", "Ga", "Ga", "Ga", "Ga", "Ga", "Ga", "Sb", "Sb", "Sb", "Sb", "Sb", "Sb", "Ga", "Ga", "Ga", "Ga", "Ga", "Ga", "Sb", "Sb", "Sb", "Sb", "Sb", "Sb", "Ga", "Ga", "Ga", "Ga", "Ga", "Ga", "Sb", "Sb", "Sb", "Sb", "Sb", "Sb", "Ga", "Ga", "Ga", "Ga", "Ga", "Ga", "Sb", "Y", "Y", "Sb", "Sb", "Sb", "Y", "Y", "Y", "Sb", "Y", "Y", "Sb", "Sb", "Y", "Sn", "Y", "Y", "Sn", "Y", "Sn", "Sn", "Y", "Y", "Y", "Y", "Y", "Y", "Y", "Y", "Sn", "Sn", "Sn", "Sn", "Sn", "Sn", "Sn", "Sn", "Y", "Y", "Y", "Y", "Y", "Y", "Y", "Y"], "cartesian_positions_angstrom": [[1.747, 4.528, -16.762], [3.316, 8.426, -16.832], [3.348, 1.155, -16.55], [4.806, 11.218, -16.542], [0.504, 7.354, -16.556], [0.317, 1.639, -16.459], [1.718, 11.582, -16.489], [4.572, 5.637, -16.43], [7.12, 9.36, -16.201], [6.646, 3.572, -16.176], [5.816, 1.094, -14.695], [8.139, 11.558, -14.342], [2.596, 8.944, -13.762], [2.582, 12.998, -13.617], [2.19, 4.27, -13.662], [0.3, 6.628, -13.56], [5.018, 11.2, -13.396], [4.333, 6.433, -13.408], [6.499, 8.432, -13.318], [8.68, 1.786, -13.282], [6.597, 4.474, -13.199], [4.302, 2.347, -12.527], [1.037, 10.884, -12.001], [7.137, 10.935, -11.506], [6.681, 1.98, -11.33], [1.949, 2.036, -11.241], [7.505, 6.527, -11.041], [1.244, 6.59, -10.975], [2.15, 8.933, -10.234], [2.089, 12.725, -10.058], [6.501, 8.771, -10.03], [2.13, 4.32, -9.951], [6.594, 4.275, -9.921], [6.518, 12.878, -9.841], [0.049, 8.749, -8.514], [4.263, 8.725, -8.542], [4.35, 4.329, -8.466], [4.244, 12.961, -8.46], [0.027, 12.993, -8.375], [0.039, 4.324, -8.33], [4.321, 2.148, -6.937], [4.322, 6.534, -6.974], [4.327, 10.824, -6.905], [0.014, 2.147, -6.862], [0.009, 6.562, -6.928], [0.009, 10.837, -6.87], [6.504, 10.84, -5.366], [6.504, 2.168, -5.366], [6.504, 6.504, -5.366], [2.168, 10.84, -5.366], [2.168, 2.168, -5.366], [2.168, 6.504, -5.366], [6.504, 13.008, -3.833], [6.504, 4.336, -3.833], [6.504, 8.672, -3.833], [2.168, 13.008, -3.833], [2.168, 4.336, -3.833], [2.168, 8.672, -3.833], [0.0, 8.672, -2.3], [0.0, 0.0, -2.3], [0.0, 4.336, -2.3], [4.336, 8.672, -2.3], [4.336, 0.0, -2.3], [4.336, 4.336, -2.3], [0.0, 10.84, -0.766], [0.0, 2.168, -0.766], [0.0, 6.504, -0.766], [4.336, 10.84, -0.766], [4.336, 2.168, -0.766], [4.336, 6.504, -0.766], [2.168, 6.504, 0.766], [2.168, 10.84, 0.766], [2.168, 2.168, 0.766], [6.504, 6.504, 0.766], [6.504, 10.84, 0.766], [6.504, 2.168, 0.766], [2.168, 8.672, 2.3], [2.168, 13.008, 2.3], [2.168, 4.336, 2.3], [6.504, 8.672, 2.3], [6.504, 13.008, 2.3], [6.504, 4.336, 2.3], [4.336, 4.336, 3.833], [4.336, 8.672, 3.833], [4.336, 0.0, 3.833], [0.0, 4.336, 3.833], [0.0, 8.672, 3.833], [0.0, 0.0, 3.833], [4.336, 6.504, 5.366], [4.336, 10.84, 5.366], [4.336, 2.168, 5.366], [0.0, 6.504, 5.366], [0.0, 10.84, 5.366], [0.0, 2.168, 5.366], [6.566, 2.126, 6.927], [6.485, 6.505, 6.957], [6.504, 10.861, 6.896], [2.125, 2.09, 6.907], [2.173, 6.488, 6.901], [2.172, 10.843, 6.866], [2.029, 8.708, 8.376], [2.155, 4.299, 8.436], [2.014, 12.943, 8.474], [6.338, 4.286, 8.46], [6.501, 8.765, 8.493], [6.769, 12.941, 8.524], [4.419, 0.43, 9.561], [4.267, 2.948, 9.609], [8.559, 4.537, 9.845], [4.173, 8.886, 9.836], [8.676, 9.416, 9.967], [8.656, 12.033, 10.427], [4.588, 6.551, 11.035], [2.41, 0.643, 11.614], [2.165, 4.677, 11.652], [8.612, 2.406, 11.719], [3.862, 10.801, 11.809], [0.34, 7.458, 11.933], [6.264, 0.252, 12.019], [6.856, 4.934, 12.18], [6.352, 8.958, 12.127], [4.516, 2.819, 12.318], [0.817, 10.57, 12.772], [3.117, 7.913, 13.222], [1.872, 12.792, 14.58], [2.088, 5.524, 14.692], [8.545, 1.925, 14.796], [7.243, 10.539, 14.947], [4.215, 10.954, 14.945], [8.637, 7.624, 15.057], [5.586, 7.905, 15.088], [4.453, 3.915, 15.129], [5.658, 0.881, 15.175], [7.329, 4.695, 15.338], [1.023, 10.821, 16.883], [0.97, 4.451, 17.271], [3.28, 1.008, 17.079], [3.203, 7.617, 16.996], [6.57, 12.466, 17.786], [6.35, 6.054, 17.894], [6.475, 2.738, 17.76], [6.442, 9.268, 17.81], [3.785, 10.898, 18.09], [3.833, 4.303, 18.211], [0.432, 1.194, 18.078], [0.44, 7.622, 18.163], [4.79, 1.12, 19.957], [4.754, 7.708, 20.016], [8.155, 10.815, 19.948], [8.119, 4.368, 20.059], [2.103, 2.714, 20.344], [2.136, 9.27, 20.322], [1.998, 12.559, 20.214], [2.227, 5.954, 20.333], [5.308, 11.024, 20.947], [5.345, 4.346, 21.19], [7.544, 1.182, 21.185], [7.607, 7.519, 20.991]]}, "structure_relaxed_in_r2scan": {"lattice_angstrom": [[8.672, 0.0, 0.0], [0.0, 13.008, 0.0], [-0.485, 2.871, 39.716]], "species": ["Sn", "Sn", "Sn", "Y", "Y", "Y", "Sn", "Y", "Sb", "Sb", "Y", "Y", "Y", "Y", "Y", "Sb", "Sb", "Sb", "Y", "Sb", "Y", "Sb", "Ga", "Ga", "Ga", "Ga", "Ga", "Ga", "Sb", "Sb", "Sb", "Sb", "Sb", "Sb", "Ga", "Ga", "Ga", "Ga", "Ga", "Ga", "Sb", "Sb", "Sb", "Sb", "Sb", "Sb", "Ga", "Ga", "Ga", "Ga", "Ga", "Ga", "Sb", "Sb", "Sb", "Sb", "Sb", "Sb", "Ga", "Ga", "Ga", "Ga", "Ga", "Ga", "Sb", "Sb", "Sb", "Sb", "Sb", "Sb", "Ga", "Ga", "Ga", "Ga", "Ga", "Ga", "Sb", "Sb", "Sb", "Sb", "Sb", "Sb", "Ga", "Ga", "Ga", "Ga", "Ga", "Ga", "Sb", "Sb", "Sb", "Sb", "Sb", "Sb", "Ga", "Ga", "Ga", "Ga", "Ga", "Ga", "Sb", "Sb", "Sb", "Sb", "Sb", "Sb", "Ga", "Ga", "Ga", "Ga", "Ga", "Ga", "Sb", "Y", "Y", "Sb", "Sb", "Sb", "Y", "Y", "Y", "Sb", "Y", "Y", "Sb", "Sb", "Y", "Sn", "Y", "Y", "Sn", "Y", "Sn", "Sn", "Y", "Y", "Y", "Y", "Y", "Y", "Y", "Y", "Sn", "Sn", "Sn", "Sn", "Sn", "Sn", "Sn", "Sn", "Y", "Y", "Y", "Y", "Y", "Y", "Y", "Y"], "cartesian_positions_angstrom": [[1.748, 4.508, -16.827], [3.399, 8.4, -16.92], [3.373, 1.16, -16.563], [4.845, 11.24, -16.607], [0.543, 7.396, -16.636], [0.336, 1.569, -16.499], [1.785, 11.568, -16.502], [4.616, 5.576, -16.481], [7.138, 9.359, -16.249], [6.71, 3.567, -16.213], [5.821, 1.131, -14.701], [8.186, 11.562, -14.37], [2.649, 8.944, -13.881], [2.642, 12.998, -13.552], [2.244, 4.194, -13.74], [0.442, 6.621, -13.717], [5.074, 11.159, -13.45], [4.362, 6.42, -13.547], [6.595, 8.365, -13.37], [8.704, 1.673, -13.426], [6.69, 4.49, -13.205], [4.349, 2.369, -12.487], [1.071, 10.858, -11.976], [7.152, 10.875, -11.504], [6.748, 2.0, -11.346], [1.935, 2.099, -11.293], [7.193, 6.476, -11.115], [0.973, 6.586, -11.018], [2.064, 8.882, -10.224], [2.123, 12.781, -10.074], [6.46, 8.754, -9.969], [2.095, 4.371, -9.979], [6.559, 4.23, -9.83], [6.556, 12.879, -9.867], [0.015, 8.749, -8.48], [4.2, 8.738, -8.536], [4.284, 4.324, -8.448], [4.276, 12.988, -8.48], [0.059, 12.991, -8.392], [0.043, 4.32, -8.311], [4.319, 2.152, -6.923], [4.312, 6.541, -6.961], [4.319, 10.843, -6.909], [0.017, 2.136, -6.859], [0.007, 6.561, -6.912], [0.009, 10.844, -6.865], [6.504, 10.84, -5.366], [6.504, 2.168, -5.366], [6.504, 6.504, -5.366], [2.168, 10.84, -5.366], [2.168, 2.168, -5.366], [2.168, 6.504, -5.366], [6.504, 13.008, -3.833], [6.504, 4.336, -3.833], [6.504, 8.672, -3.833], [2.168, 13.008, -3.833], [2.168, 4.336, -3.833], [2.168, 8.672, -3.833], [0.0, 8.672, -2.3], [0.0, 0.0, -2.3], [0.0, 4.336, -2.3], [4.336, 8.672, -2.3], [4.336, 0.0, -2.3], [4.336, 4.336, -2.3], [0.0, 10.84, -0.766], [0.0, 2.168, -0.766], [0.0, 6.504, -0.766], [4.336, 10.84, -0.766], [4.336, 2.168, -0.766], [4.336, 6.504, -0.766], [2.168, 6.504, 0.766], [2.168, 10.84, 0.766], [2.168, 2.168, 0.766], [6.504, 6.504, 0.766], [6.504, 10.84, 0.766], [6.504, 2.168, 0.766], [2.168, 8.672, 2.3], [2.168, 13.008, 2.3], [2.168, 4.336, 2.3], [6.504, 8.672, 2.3], [6.504, 13.008, 2.3], [6.504, 4.336, 2.3], [4.336, 4.336, 3.833], [4.336, 8.672, 3.833], [4.336, 0.0, 3.833], [0.0, 4.336, 3.833], [0.0, 8.672, 3.833], [0.0, 0.0, 3.833], [4.336, 6.504, 5.366], [4.336, 10.84, 5.366], [4.336, 2.168, 5.366], [0.0, 6.504, 5.366], [0.0, 10.84, 5.366], [0.0, 2.168, 5.366], [6.561, 2.094, 6.908], [6.483, 6.502, 6.955], [6.504, 10.847, 6.891], [2.137, 2.067, 6.899], [2.174, 6.477, 6.912], [2.171, 10.838, 6.871], [2.037, 8.698, 8.384], [2.155, 4.261, 8.42], [2.073, 12.935, 8.483], [6.38, 4.253, 8.414], [6.499, 8.747, 8.485], [6.777, 12.921, 8.51], [4.455, 0.484, 9.601], [4.301, 3.016, 9.638], [8.562, 4.511, 9.837], [4.192, 8.87, 9.853], [8.665, 9.411, 9.97], [8.696, 12.028, 10.39], [4.591, 6.532, 11.059], [2.427, 0.614, 11.659], [2.136, 4.711, 11.655], [8.605, 2.378, 11.754], [3.828, 10.769, 11.856], [0.327, 7.504, 11.97], [6.252, 0.204, 12.043], [6.911, 4.934, 12.191], [6.323, 8.972, 12.187], [4.516, 2.835, 12.368], [0.801, 10.589, 12.797], [3.125, 7.884, 13.271], [1.868, 12.817, 14.599], [1.956, 5.482, 14.674], [8.512, 1.922, 14.802], [7.212, 10.623, 14.951], [4.176, 10.93, 14.976], [8.61, 7.688, 15.092], [5.575, 7.85, 15.121], [4.465, 4.126, 15.128], [5.6, 0.95, 15.163], [7.367, 4.725, 15.358], [1.0, 10.865, 16.912], [0.966, 4.484, 17.319], [3.251, 1.041, 17.075], [3.175, 7.607, 17.01], [6.54, 12.512, 17.801], [6.353, 6.074, 17.916], [6.439, 2.772, 17.701], [6.411, 9.296, 17.805], [3.768, 10.907, 18.115], [3.813, 4.351, 18.23], [0.421, 1.23, 18.09], [0.428, 7.686, 18.195], [4.784, 1.178, 19.946], [4.735, 7.718, 20.014], [8.142, 10.857, 19.927], [8.091, 4.359, 20.066], [2.095, 2.747, 20.398], [2.125, 9.302, 20.375], [1.997, 12.594, 20.181], [2.189, 5.977, 20.341], [5.309, 11.088, 20.961], [5.31, 4.387, 21.198], [7.548, 1.201, 21.178], [7.588, 7.511, 20.993]]}}, {"contact_face": "(10-10)", "contact_strains_percent": [2.7, -7.0], "area_angstrom2": 112.8, "formula": "Ga48Sb54Sn25Y55", "electron_barrier_eV": 0.07, "hole_barrier_eV": 0.47, "interface_energy_J_per_m2": -0.55, "rough_electron_barriers_at_the_semiconductors_upper_and_lower_faces_from_the_field_in_its_middle_eV": [0.33, -0.19], "k_mesh": [4, 2, 1], "largest_force_eV_per_angstrom": 0.094, "relaxation_settled": true, "thickest_mixed_layer_angstrom": 3.7, "contact_atoms": 80, "contact_atoms_over_3.6_angstrom_from_the_semiconductors": 49, "structure_from_the_learned_potential": {"lattice_angstrom": [[4.336, 4.336, 0.0], [-13.008, 13.008, 0.0], [7.568, -5.326, 45.059]], "species": ["Sn", "Sn", "Sn", "Sn", "Y", "Y", "Y", "Y", "Y", "Y", "Y", "Y", "Sb", "Y", "Y", "Sb", "Sb", "Sb", "Sb", "Sb", "Ga", "Ga", "Ga", "Ga", "Ga", "Y", "Ga", "Y", "Y", "Y", "Sb", "Sb", "Sb", "Sb", "Sb", "Sb", "Ga", "Ga", "Ga", "Ga", "Ga", "Ga", "Sb", "Sb", "Sb", "Sb", "Sb", "Sb", "Ga", "Ga", "Ga", "Ga", "Ga", "Ga", "Sb", "Sb", "Sb", "Sb", "Sb", "Sb", "Ga", "Ga", "Ga", "Ga", "Ga", "Ga", "Sb", "Sb", "Sb", "Sb", "Sb", "Sb", "Ga", "Ga", "Ga", "Ga", "Ga", "Ga", "Sb", "Sb", "Sb", "Sb", "Sb", "Sb", "Ga", "Ga", "Ga", "Ga", "Ga", "Ga", "Sb", "Sb", "Sb", "Sb", "Sb", "Sb", "Ga", "Ga", "Ga", "Ga", "Ga", "Ga", "Sb", "Sb", "Sb", "Sb", "Sb", "Sb", "Ga", "Y", "Ga", "Ga", "Ga", "Ga", "Ga", "Sb", "Sb", "Sb", "Y", "Y", "Y", "Y", "Sb", "Sn", "Sb", "Sb", "Y", "Y", "Y", "Y", "Y", "Y", "Y", "Y", "Sn", "Sn", "Sn", "Sn", "Sn", "Sn", "Sn", "Sn", "Y", "Y", "Y", "Y", "Y", "Y", "Y", "Y", "Sn", "Sn", "Y", "Y", "Sn", "Sn", "Y", "Y", "Y", "Y", "Y", "Y", "Y", "Y", "Y", "Y", "Sn", "Sn", "Sn", "Sn", "Sn", "Sn", "Sn", "Sn", "Y", "Y", "Y", "Y", "Y", "Y", "Y", "Y"], "cartesian_positions_angstrom": [[-3.505, 3.753, -17.182], [-2.946, 7.415, -17.11], [-10.123, 10.173, -17.056], [-9.444, 13.899, -17.001], [-7.057, 11.578, -16.919], [-12.387, 12.483, -16.903], [-0.609, 5.075, -16.929], [-5.869, 6.114, -16.9], [-4.45, 9.205, -14.968], [1.784, 2.482, -14.981], [-8.36, 8.832, -14.882], [2.03, 6.422, -14.818], [-0.858, 7.957, -14.718], [-3.068, 5.782, -14.34], [-7.956, 14.062, -14.171], [4.144, 4.389, -14.049], [-6.32, 11.397, -13.889], [-0.342, 4.316, -13.885], [-6.147, 6.645, -13.794], [-9.89, 11.52, -13.789], [-2.929, 8.242, -12.681], [-6.689, 8.954, -12.505], [-10.033, 15.185, -12.055], [1.205, 6.495, -11.872], [-1.298, 6.301, -11.73], [-0.126, 2.088, -11.61], [-7.391, 15.411, -11.586], [-4.206, 10.921, -11.492], [-8.492, 10.928, -11.19], [-4.521, 6.502, -10.999], [-6.365, 13.068, -10.236], [2.166, 4.284, -10.247], [-2.188, 4.26, -10.121], [-10.914, 13.14, -10.112], [-2.255, 8.696, -10.01], [-6.439, 8.753, -9.857], [0.014, 4.296, -8.535], [-8.608, 13.059, -8.563], [4.273, 4.333, -8.488], [-4.305, 4.26, -8.471], [-4.431, 13.033, -8.389], [-4.268, 8.707, -8.283], [-8.666, 10.904, -6.936], [-8.673, 15.174, -6.954], [-4.338, 6.451, -6.907], [-4.333, 10.892, -6.856], [-0.01, 2.16, -6.927], [0.001, 6.449, -6.945], [-2.168, 10.84, -5.366], [-6.504, 10.84, -5.366], [-2.168, 2.168, -5.366], [-2.168, 6.504, -5.366], [-10.84, 10.84, -5.366], [2.168, 2.168, -5.366], [-6.504, 8.672, -3.833], [-6.504, 13.008, -3.833], [-2.168, 4.336, -3.833], [-2.168, 8.672, -3.833], [-10.84, 13.008, -3.833], [2.168, 4.336, -3.833], [-4.336, 4.336, -2.3], [-4.336, 8.672, -2.3], [0.0, 0.0, -2.3], [0.0, 4.336, -2.3], [-8.672, 8.672, -2.3], [-8.672, 13.008, -2.3], [-4.336, 6.504, -0.766], [-4.336, 10.84, -0.766], [0.0, 2.168, -0.766], [0.0, 6.504, -0.766], [-8.672, 10.84, -0.766], [-8.672, 15.176, -0.766], [-2.168, 2.168, 0.766], [-2.168, 6.504, 0.766], [-10.84, 10.84, 0.766], [2.168, 2.168, 0.766], [-6.504, 6.504, 0.766], [-6.504, 10.84, 0.766], [-2.168, 4.336, 2.3], [-2.168, 8.672, 2.3], [-10.84, 13.008, 2.3], [2.168, 4.336, 2.3], [-6.504, 8.672, 2.3], [-6.504, 13.008, 2.3], [0.0, 0.0, 3.833], [0.0, 4.336, 3.833], [-8.672, 8.672, 3.833], [-8.672, 13.008, 3.833], [-4.336, 4.336, 3.833], [-4.336, 8.672, 3.833], [0.0, 2.168, 5.366], [0.0, 6.504, 5.366], [-8.672, 10.84, 5.366], [-8.672, 15.176, 5.366], [-4.336, 6.504, 5.366], [-4.336, 10.84, 5.366], [-10.844, 10.894, 6.995], [2.149, 2.145, 6.883], [-6.508, 6.438, 6.832], [-6.489, 10.782, 7.034], [-2.134, 2.318, 6.826], [-2.186, 6.487, 6.896], [2.17, 4.424, 8.169], [-2.045, 8.656, 8.381], [-2.179, 4.364, 8.486], [-6.51, 8.384, 8.58], [-10.685, 13.12, 8.678], [-6.338, 13.189, 8.804], [0.092, 5.047, 9.691], [-8.176, 10.648, 9.772], [-8.807, 16.878, 9.734], [-4.167, 8.135, 9.818], [0.01, 7.849, 9.903], [-8.536, 14.386, 9.971], [-7.585, 8.084, 11.476], [-5.34, 10.081, 11.505], [-1.137, 1.344, 11.665], [1.028, 3.432, 11.723], [-11.228, 13.542, 12.078], [-6.136, 12.949, 12.09], [-4.719, 7.047, 12.355], [0.33, 6.344, 12.421], [-9.034, 11.473, 12.544], [-8.385, 15.018, 12.589], [-1.829, 8.536, 12.618], [-2.538, 4.882, 12.682], [-7.222, 9.664, 14.121], [-3.556, 10.35, 14.159], [2.907, 3.792, 14.296], [-0.799, 3.153, 14.346], [-10.863, 11.063, 15.013], [-8.674, 13.203, 15.075], [-2.189, 6.742, 15.125], [-4.346, 4.559, 15.157], [-5.593, 12.35, 15.306], [-11.74, 14.105, 15.392], [-5.24, 7.658, 15.404], [0.875, 5.821, 15.496], [-2.38, 9.098, 17.234], [-8.854, 15.573, 17.203], [-8.496, 10.864, 17.177], [-1.986, 4.378, 17.269], [-5.438, 10.009, 17.548], [1.083, 3.455, 17.619], [-7.597, 7.82, 17.568], [-1.088, 1.297, 17.622], [-4.053, 6.439, 18.375], [-10.546, 12.922, 18.33], [-6.806, 13.534, 18.322], [-0.324, 7.039, 18.398], [-5.778, 8.17, 20.229], [0.741, 1.64, 20.243], [-2.701, 9.419, 20.254], [-9.187, 15.907, 20.231], [-5.087, 11.81, 20.218], [1.415, 5.298, 20.255], [-8.172, 10.556, 20.22], [-1.671, 4.048, 20.278], [-10.551, 12.936, 22.145], [-4.061, 6.436, 22.161], [-6.808, 13.532, 22.133], [-0.312, 7.019, 22.167], [-7.6, 7.812, 22.856], [-1.1, 1.314, 22.872], [-5.437, 9.986, 22.857], [1.073, 3.473, 22.872], [-8.861, 15.59, 23.258], [-2.367, 9.064, 23.28], [-8.495, 10.886, 23.258], [-2.001, 4.385, 23.297], [-5.599, 12.315, 25.074], [0.895, 5.815, 25.088], [-11.771, 14.166, 25.087], [-5.264, 7.634, 25.091], [-8.687, 13.259, 25.398], [-2.183, 6.718, 25.484], [-10.85, 11.085, 25.411], [-4.359, 4.552, 25.434], [-7.292, 9.644, 26.178], [-0.795, 3.18, 26.222], [2.936, 3.815, 26.192], [-3.57, 10.262, 26.172]]}, "structure_relaxed_in_r2scan": {"lattice_angstrom": [[4.336, 4.336, 0.0], [-13.008, 13.008, 0.0], [7.617, -5.401, 44.968]], "species": ["Sn", "Sn", "Sn", "Sn", "Y", "Y", "Y", "Y", "Y", "Y", "Y", "Y", "Sb", "Y", "Y", "Sb", "Sb", "Sb", "Sb", "Sb", "Ga", "Ga", "Ga", "Ga", "Ga", "Y", "Ga", "Y", "Y", "Y", "Sb", "Sb", "Sb", "Sb", "Sb", "Sb", "Ga", "Ga", "Ga", "Ga", "Ga", "Ga", "Sb", "Sb", "Sb", "Sb", "Sb", "Sb", "Ga", "Ga", "Ga", "Ga", "Ga", "Ga", "Sb", "Sb", "Sb", "Sb", "Sb", "Sb", "Ga", "Ga", "Ga", "Ga", "Ga", "Ga", "Sb", "Sb", "Sb", "Sb", "Sb", "Sb", "Ga", "Ga", "Ga", "Ga", "Ga", "Ga", "Sb", "Sb", "Sb", "Sb", "Sb", "Sb", "Ga", "Ga", "Ga", "Ga", "Ga", "Ga", "Sb", "Sb", "Sb", "Sb", "Sb", "Sb", "Ga", "Ga", "Ga", "Ga", "Ga", "Ga", "Sb", "Sb", "Sb", "Sb", "Sb", "Sb", "Ga", "Y", "Ga", "Ga", "Ga", "Ga", "Ga", "Sb", "Sb", "Sb", "Y", "Y", "Y", "Y", "Sb", "Sn", "Sb", "Sb", "Y", "Y", "Y", "Y", "Y", "Y", "Y", "Y", "Sn", "Sn", "Sn", "Sn", "Sn", "Sn", "Sn", "Sn", "Y", "Y", "Y", "Y", "Y", "Y", "Y", "Y", "Sn", "Sn", "Y", "Y", "Sn", "Sn", "Y", "Y", "Y", "Y", "Y", "Y", "Y", "Y", "Y", "Y", "Sn", "Sn", "Sn", "Sn", "Sn", "Sn", "Sn", "Sn", "Y", "Y", "Y", "Y", "Y", "Y", "Y", "Y"], "cartesian_positions_angstrom": [[-3.538, 3.865, -17.153], [-2.986, 7.433, -17.066], [-10.221, 10.267, -16.981], [-9.454, 13.9, -16.94], [-7.043, 11.593, -16.874], [-12.538, 12.622, -16.905], [-0.573, 5.122, -16.871], [-5.934, 6.15, -16.844], [-4.525, 9.222, -14.929], [1.767, 2.545, -14.994], [-8.373, 8.858, -14.843], [2.142, 6.406, -14.902], [-0.74, 7.841, -14.655], [-3.086, 5.798, -14.327], [-7.938, 14.12, -14.214], [4.215, 4.383, -13.951], [-6.354, 11.452, -13.819], [-0.343, 4.33, -13.792], [-6.165, 6.586, -13.688], [-9.829, 11.534, -13.669], [-2.896, 8.147, -12.695], [-6.565, 8.968, -12.48], [-10.022, 15.264, -12.053], [1.232, 6.503, -11.948], [-1.264, 6.22, -11.766], [-0.105, 2.092, -11.616], [-7.402, 15.465, -11.577], [-4.228, 10.991, -11.484], [-8.414, 10.953, -11.148], [-4.523, 6.509, -10.925], [-6.341, 13.12, -10.2], [2.192, 4.302, -10.232], [-2.165, 4.239, -10.108], [-10.922, 13.174, -10.092], [-2.304, 8.741, -10.025], [-6.482, 8.762, -9.84], [0.03, 4.276, -8.527], [-8.612, 13.061, -8.562], [4.278, 4.323, -8.47], [-4.322, 4.24, -8.492], [-4.44, 13.038, -8.352], [-4.305, 8.696, -8.289], [-8.663, 10.908, -6.917], [-8.672, 15.165, -6.935], [-4.34, 6.437, -6.911], [-4.337, 10.876, -6.844], [-0.005, 2.15, -6.911], [0.002, 6.441, -6.942], [-2.168, 10.84, -5.366], [-6.504, 10.84, -5.366], [-2.168, 2.168, -5.366], [-2.168, 6.504, -5.366], [-10.84, 10.84, -5.366], [2.168, 2.168, -5.366], [-6.504, 8.672, -3.833], [-6.504, 13.008, -3.833], [-2.168, 4.336, -3.833], [-2.168, 8.672, -3.833], [-10.84, 13.008, -3.833], [2.168, 4.336, -3.833], [-4.336, 4.336, -2.3], [-4.336, 8.672, -2.3], [0.0, 0.0, -2.3], [0.0, 4.336, -2.3], [-8.672, 8.672, -2.3], [-8.672, 13.008, -2.3], [-4.336, 6.504, -0.766], [-4.336, 10.84, -0.766], [0.0, 2.168, -0.766], [0.0, 6.504, -0.766], [-8.672, 10.84, -0.766], [-8.672, 15.176, -0.766], [-2.168, 2.168, 0.766], [-2.168, 6.504, 0.766], [-10.84, 10.84, 0.766], [2.168, 2.168, 0.766], [-6.504, 6.504, 0.766], [-6.504, 10.84, 0.766], [-2.168, 4.336, 2.3], [-2.168, 8.672, 2.3], [-10.84, 13.008, 2.3], [2.168, 4.336, 2.3], [-6.504, 8.672, 2.3], [-6.504, 13.008, 2.3], [0.0, 0.0, 3.833], [0.0, 4.336, 3.833], [-8.672, 8.672, 3.833], [-8.672, 13.008, 3.833], [-4.336, 4.336, 3.833], [-4.336, 8.672, 3.833], [0.0, 2.168, 5.366], [0.0, 6.504, 5.366], [-8.672, 10.84, 5.366], [-8.672, 15.176, 5.366], [-4.336, 6.504, 5.366], [-4.336, 10.84, 5.366], [-10.826, 10.88, 7.031], [2.143, 2.143, 6.875], [-6.502, 6.422, 6.819], [-6.491, 10.803, 6.98], [-2.143, 2.359, 6.813], [-2.189, 6.511, 6.911], [2.086, 4.448, 8.108], [-2.118, 8.678, 8.429], [-2.225, 4.375, 8.508], [-6.51, 8.468, 8.42], [-10.674, 13.159, 8.697], [-6.364, 13.16, 8.873], [0.06, 5.069, 9.702], [-8.061, 10.454, 9.935], [-8.84, 16.936, 9.582], [-4.29, 8.089, 9.815], [-0.06, 7.902, 9.968], [-8.543, 14.49, 9.971], [-7.626, 7.93, 11.707], [-5.33, 10.058, 11.613], [-1.119, 1.225, 11.674], [1.028, 3.381, 11.697], [-11.201, 13.473, 12.136], [-6.16, 12.925, 12.175], [-4.716, 7.076, 12.465], [0.33, 6.323, 12.427], [-9.008, 11.419, 12.636], [-8.421, 14.962, 12.635], [-1.791, 8.541, 12.632], [-2.537, 4.877, 12.673], [-7.187, 9.608, 14.207], [-3.528, 10.335, 14.228], [2.893, 3.77, 14.346], [-0.774, 3.122, 14.354], [-10.902, 11.061, 15.008], [-8.642, 13.143, 15.151], [-2.182, 6.739, 15.119], [-4.316, 4.526, 15.158], [-5.576, 12.339, 15.404], [-11.735, 14.076, 15.45], [-5.221, 7.606, 15.52], [0.87, 5.802, 15.536], [-2.383, 9.103, 17.2], [-8.878, 15.572, 17.172], [-8.494, 10.789, 17.151], [-1.951, 4.348, 17.222], [-5.436, 9.995, 17.551], [1.09, 3.428, 17.634], [-7.578, 7.789, 17.639], [-1.09, 1.28, 17.623], [-4.033, 6.42, 18.384], [-10.546, 12.898, 18.35], [-6.801, 13.509, 18.33], [-0.315, 7.023, 18.396], [-5.799, 8.203, 20.237], [0.694, 1.665, 20.242], [-2.679, 9.387, 20.26], [-9.173, 15.875, 20.226], [-5.054, 11.738, 20.23], [1.457, 5.238, 20.246], [-8.184, 10.55, 20.226], [-1.667, 4.043, 20.268], [-10.543, 12.915, 22.119], [-4.033, 6.413, 22.126], [-6.816, 13.531, 22.106], [-0.315, 7.014, 22.142], [-7.59, 7.796, 22.832], [-1.126, 1.328, 22.856], [-5.435, 9.977, 22.857], [1.091, 3.443, 22.865], [-8.874, 15.623, 23.284], [-2.383, 9.074, 23.322], [-8.478, 10.841, 23.293], [-1.959, 4.366, 23.332], [-5.618, 12.336, 24.99], [0.858, 5.815, 25.007], [-11.762, 14.127, 25.011], [-5.236, 7.589, 24.981], [-8.685, 13.257, 25.329], [-2.202, 6.72, 25.514], [-10.85, 11.073, 25.419], [-4.339, 4.525, 25.397], [-7.255, 9.624, 26.146], [-0.781, 3.155, 26.23], [2.928, 3.804, 26.148], [-3.588, 10.278, 26.171]]}}], "notes_on_the_results": {"notes": ["in cells 1 and 2 the two interfaces together are rich in the semiconductor's anions, as the search could choose among a face's endings and add atoms; a real contact with fewer to draw on could have another barrier", "at electron barriers under 0.20 eV the Fermi level is inside r²SCAN's own conduction band, whose electrons may hold the barrier up", "in all of its cells the two crystals have mixed, so the interface isn't abrupt: the barrier there is that of the mixed layer found, and not of the contact's own crystal and face, and the interface energy includes the heat of that reaction, as far as this thin cell and short search let it go", "the search could add or remove atoms at the chemical potentials given, as if from a reservoir, and the interface energy includes what that gained; had the two crystals been their only source, with pure elements left over, the same cells would give 0.22 J/m², or less if those elements reacted in turn", "the calculated gap is 0.2 to 0.4 eV narrower than the measured one"]}, "run_times": ["structure search with the learned potential PET-MAD, 2 runs (158 to 182 atoms): 818 to 917 s each on 16 vCPUs (AMD EPYC).", "r²SCAN relaxation in our DFT code, 2 runs (158 to 182 atoms): 188 to 480 s each on 60 vCPUs (AMD EPYC).", "r²SCAN single point in our DFT code (158 atoms): 279 s on 60 vCPUs (AMD EPYC).", "r²SCAN single point in our DFT code (182 atoms): 124 s on 60 vCPUs (AMD EPYC)."]}